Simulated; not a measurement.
{"series": "XPS shifts: pairs of H in oxygen vacancies in amorphous InGaZnO₄ (cooled at 270 K/ps)", "what_changes": "the site", "about": "These values are gathered from the members' own records, and the series may have further members that aren't given here. A pair of members is compared in the methods that have both. The methods disagree on it if two put it in opposite orders, each by more than any stated margin, and it's otherwise too close to tell if one is within that margin. Signs are counted likewise. A percentage is null where the mean size is within the margin. Agreement between methods doesn't show that they're right.", "quantities": [{"quantity": "the change from the perfect film in the mean initial-state shift of the O within 4 Å of the defect at charge 0, in eV", "methods_and_checks": ["Plane-wave PAW DFT in VASP 6.6.1, with the potentials In_d, Ga_d_GW, Zn, O and H, at 450 eV, in a periodic amorphous cell of about 72 metal atoms, made self-consistent at the one k-point (¼, ¼, ¼). Each run begins with a rough one in PBEsol, which in a charged cell gives a BRMIX warning, as it starts from neutral atoms. Every run is a single point at a structure that r²SCAN relaxed in our DFT code, in a cell that a learned potential had quenched. A defect's structure is a minimum from a search about one site. It needn't be the lowest there, nor its charge the stable one. The cell has one defect for about 100 O, and a uniform background cancels any charge. Its O are matched to the perfect film's by the least movement, which also names any vacant site, and a distance from the defect is from the nearest of that site and its H. r²SCAN and LAK are meta-GGAs, and HSE06 is a screened hybrid. A shift is a core electron's binding energy, as XPS sees it, less its element's mean in the perfect cell. An initial-state shift has no hole, and is that of the depth of r²SCAN's 1s level, for the metals too. A shift with the hole comes from the cost in total energy of taking an electron from one atom's O 1s, In 3d, Ga 2p or Zn 2p shell and out of the cell, while the valence electrons relax, without spin, and the atoms and the other core electrons are held. That cost less the 1s level's depth is set against its mean over eight O, or two atoms of that metal, drawn at random from the perfect cell, and the difference is added to the initial-state shift. A defect's cell is aligned with the perfect one on the levels of the half of the atoms that lie furthest from the defect. The atoms described are any hydroxyl's O, the nearest metal to any H on metal and, where electrons are trapped, the nearby metal or pair of metals whose spheres gain most s electrons in r²SCAN. Beside an H, those must also match the metals that hold the electrons in our DFT code. If that leaves no O or no metal, the most changed one is added, which is that within 4 Å whose 1s level the defect moves most, up or down. In, Ga and Zn count as bonded to O within 2.65, 2.35 and 2.5 Å, and to H within 2.45, 2.2 and 2.25, and H to O within 1.3. An initial-state shift can have the wrong sign beside a defect: in our first 450 or so defects, r²SCAN's hole added 0.4 to 1.0 eV at a hydroxyl, and took 0.3 to 1.0 eV from a metal with trapped electrons, 0.2 ± 0.1 from a hydride's metal and 0.1 ± 0.2 from an O beside a vacancy. Beside a charged defect that was alone, with no free carriers, the shifts would be roughly 0.2 eV higher for each positive charge and lower for each negative one, which can be 100% of them, and that isn't added. The few drawn atoms leave the zero of the shifts with a hole unsure by about 0.04 eV, or 8% of a shift of 0.5 eV. In five defects' cells, a cutoff of 600 eV or four k-points moved r²SCAN's shifts by at most 0.01 eV, or 2% of their mean size. Between gases, such shifts were within about 5% of those of PySCF with all electrons, though each metal had only two or three gases. No larger cell was tried, and no second code has repeated a film. Against hydroxyls' measured O 1s shifts in eight crystalline hydroxides and oxyhydroxides, r²SCAN's were 14% (0.16 eV) off on average, mostly too small, which passes our bar of 25%. LAK's and HSE06's were 12% off. In amorphous InGaZnO₄, ZnGa₂O₄ and ZnAl₂O₄, seven separations of O 1s from a metal's line, less the same in that metal's own oxide, were 92% (0.23 eV) off in r²SCAN, which misses that bar, though the sources themselves scatter by 0.1 to 0.3 eV. The shifts of metal–metal bonds in GaSe and InSe had the right sign and were 33% too small, but are too few for a test. No shift at a vacancy or a hydride was checked."], "members": [{"member": "cell 1, site 118", "r²SCAN": 0.06}, {"member": "cell 2, site 133", "note": "Its form leaves a lasting rearrangement of the film.", "r²SCAN": -0.05}, {"member": "cell 3, site 167", "note": "Its form leaves a lasting rearrangement of the film.", "r²SCAN": -0.14}, {"member": "cell 4, site 79", "r²SCAN": 0.03}, {"member": "cell 5, site 122", "note": "Its form leaves a lasting rearrangement of the film.", "r²SCAN": -0.13}, {"member": "cell 6, site 118", "note": "Its form leaves a lasting rearrangement of the film.", "r²SCAN": -0.14}, {"member": "cell 7, site 73", "r²SCAN": 0.06}, {"member": "cell 8, site 125", "r²SCAN": 0.02}]}, {"quantity": "the change from the perfect film in the number of the cell's O with an initial-state shift of over +0.8 eV at charge 0", "methods_and_checks": ["Plane-wave PAW DFT in VASP 6.6.1, with the potentials In_d, Ga_d_GW, Zn, O and H, at 450 eV, in a periodic amorphous cell of about 72 metal atoms, made self-consistent at the one k-point (¼, ¼, ¼). Each run begins with a rough one in PBEsol, which in a charged cell gives a BRMIX warning, as it starts from neutral atoms. Every run is a single point at a structure that r²SCAN relaxed in our DFT code, in a cell that a learned potential had quenched. A defect's structure is a minimum from a search about one site. It needn't be the lowest there, nor its charge the stable one. The cell has one defect for about 100 O, and a uniform background cancels any charge. Its O are matched to the perfect film's by the least movement, which also names any vacant site, and a distance from the defect is from the nearest of that site and its H. r²SCAN and LAK are meta-GGAs, and HSE06 is a screened hybrid. A shift is a core electron's binding energy, as XPS sees it, less its element's mean in the perfect cell. An initial-state shift has no hole, and is that of the depth of r²SCAN's 1s level, for the metals too. A shift with the hole comes from the cost in total energy of taking an electron from one atom's O 1s, In 3d, Ga 2p or Zn 2p shell and out of the cell, while the valence electrons relax, without spin, and the atoms and the other core electrons are held. That cost less the 1s level's depth is set against its mean over eight O, or two atoms of that metal, drawn at random from the perfect cell, and the difference is added to the initial-state shift. A defect's cell is aligned with the perfect one on the levels of the half of the atoms that lie furthest from the defect. The atoms described are any hydroxyl's O, the nearest metal to any H on metal and, where electrons are trapped, the nearby metal or pair of metals whose spheres gain most s electrons in r²SCAN. Beside an H, those must also match the metals that hold the electrons in our DFT code. If that leaves no O or no metal, the most changed one is added, which is that within 4 Å whose 1s level the defect moves most, up or down. In, Ga and Zn count as bonded to O within 2.65, 2.35 and 2.5 Å, and to H within 2.45, 2.2 and 2.25, and H to O within 1.3. An initial-state shift can have the wrong sign beside a defect: in our first 450 or so defects, r²SCAN's hole added 0.4 to 1.0 eV at a hydroxyl, and took 0.3 to 1.0 eV from a metal with trapped electrons, 0.2 ± 0.1 from a hydride's metal and 0.1 ± 0.2 from an O beside a vacancy. Beside a charged defect that was alone, with no free carriers, the shifts would be roughly 0.2 eV higher for each positive charge and lower for each negative one, which can be 100% of them, and that isn't added. The few drawn atoms leave the zero of the shifts with a hole unsure by about 0.04 eV, or 8% of a shift of 0.5 eV. In five defects' cells, a cutoff of 600 eV or four k-points moved r²SCAN's shifts by at most 0.01 eV, or 2% of their mean size. Between gases, such shifts were within about 5% of those of PySCF with all electrons, though each metal had only two or three gases. No larger cell was tried, and no second code has repeated a film. Against hydroxyls' measured O 1s shifts in eight crystalline hydroxides and oxyhydroxides, r²SCAN's were 14% (0.16 eV) off on average, mostly too small, which passes our bar of 25%. LAK's and HSE06's were 12% off. In amorphous InGaZnO₄, ZnGa₂O₄ and ZnAl₂O₄, seven separations of O 1s from a metal's line, less the same in that metal's own oxide, were 92% (0.23 eV) off in r²SCAN, which misses that bar, though the sources themselves scatter by 0.1 to 0.3 eV. The shifts of metal–metal bonds in GaSe and InSe had the right sign and were 33% too small, but are too few for a test. No shift at a vacancy or a hydride was checked."], "members": [{"member": "cell 1, site 118", "r²SCAN": 0.0}, {"member": "cell 2, site 133", "note": "Its form leaves a lasting rearrangement of the film.", "r²SCAN": -3.0}, {"member": "cell 3, site 167", "note": "Its form leaves a lasting rearrangement of the film.", "r²SCAN": -4.0}, {"member": "cell 4, site 79", "r²SCAN": 0.0}, {"member": "cell 5, site 122", "note": "Its form leaves a lasting rearrangement of the film.", "r²SCAN": -1.0}, {"member": "cell 6, site 118", "note": "Its form leaves a lasting rearrangement of the film.", "r²SCAN": -1.0}, {"member": "cell 7, site 73", "r²SCAN": 0.0}, {"member": "cell 8, site 125", "r²SCAN": 0.0}]}, {"quantity": "the change from the perfect film in the mean initial-state shift of the O other than a hydroxyl's within 4 Å of the defect at charge +2, in eV", "methods_and_checks": ["Plane-wave PAW DFT in VASP 6.6.1, with the potentials In_d, Ga_d_GW, Zn, O and H, at 450 eV, in a periodic amorphous cell of about 72 metal atoms, made self-consistent at the one k-point (¼, ¼, ¼). Each run begins with a rough one in PBEsol, which in a charged cell gives a BRMIX warning, as it starts from neutral atoms. Every run is a single point at a structure that r²SCAN relaxed in our DFT code, in a cell that a learned potential had quenched. A defect's structure is a minimum from a search about one site. It needn't be the lowest there, nor its charge the stable one. The cell has one defect for about 100 O, and a uniform background cancels any charge. Its O are matched to the perfect film's by the least movement, which also names any vacant site, and a distance from the defect is from the nearest of that site and its H. r²SCAN and LAK are meta-GGAs, and HSE06 is a screened hybrid. A shift is a core electron's binding energy, as XPS sees it, less its element's mean in the perfect cell. An initial-state shift has no hole, and is that of the depth of r²SCAN's 1s level, for the metals too. A shift with the hole comes from the cost in total energy of taking an electron from one atom's O 1s, In 3d, Ga 2p or Zn 2p shell and out of the cell, while the valence electrons relax, without spin, and the atoms and the other core electrons are held. That cost less the 1s level's depth is set against its mean over eight O, or two atoms of that metal, drawn at random from the perfect cell, and the difference is added to the initial-state shift. A defect's cell is aligned with the perfect one on the levels of the half of the atoms that lie furthest from the defect. The atoms described are any hydroxyl's O, the nearest metal to any H on metal and, where electrons are trapped, the nearby metal or pair of metals whose spheres gain most s electrons in r²SCAN. Beside an H, those must also match the metals that hold the electrons in our DFT code. If that leaves no O or no metal, the most changed one is added, which is that within 4 Å whose 1s level the defect moves most, up or down. In, Ga and Zn count as bonded to O within 2.65, 2.35 and 2.5 Å, and to H within 2.45, 2.2 and 2.25, and H to O within 1.3. An initial-state shift can have the wrong sign beside a defect: in our first 450 or so defects, r²SCAN's hole added 0.4 to 1.0 eV at a hydroxyl, and took 0.3 to 1.0 eV from a metal with trapped electrons, 0.2 ± 0.1 from a hydride's metal and 0.1 ± 0.2 from an O beside a vacancy. Beside a charged defect that was alone, with no free carriers, the shifts would be roughly 0.2 eV higher for each positive charge and lower for each negative one, which can be 100% of them, and that isn't added. The few drawn atoms leave the zero of the shifts with a hole unsure by about 0.04 eV, or 8% of a shift of 0.5 eV. In five defects' cells, a cutoff of 600 eV or four k-points moved r²SCAN's shifts by at most 0.01 eV, or 2% of their mean size. Between gases, such shifts were within about 5% of those of PySCF with all electrons, though each metal had only two or three gases. No larger cell was tried, and no second code has repeated a film. Against hydroxyls' measured O 1s shifts in eight crystalline hydroxides and oxyhydroxides, r²SCAN's were 14% (0.16 eV) off on average, mostly too small, which passes our bar of 25%. LAK's and HSE06's were 12% off. In amorphous InGaZnO₄, ZnGa₂O₄ and ZnAl₂O₄, seven separations of O 1s from a metal's line, less the same in that metal's own oxide, were 92% (0.23 eV) off in r²SCAN, which misses that bar, though the sources themselves scatter by 0.1 to 0.3 eV. The shifts of metal–metal bonds in GaSe and InSe had the right sign and were 33% too small, but are too few for a test. No shift at a vacancy or a hydride was checked."], "members": [{"member": "cell 1, site 118", "r²SCAN": 0.29}, {"member": "cell 2, site 133", "r²SCAN": 0.07}, {"member": "cell 3, site 167", "note": "Its form leaves a lasting rearrangement of the film.", "r²SCAN": 0.05}, {"member": "cell 4, site 79", "r²SCAN": 0.2}, {"member": "cell 5, site 122", "note": "Its form leaves a lasting rearrangement of the film.", "r²SCAN": 0.05}, {"member": "cell 6, site 118", "r²SCAN": 0.11}, {"member": "cell 7, site 73", "r²SCAN": 0.3}, {"member": "cell 8, site 125", "r²SCAN": 0.12}]}, {"quantity": "the change from the perfect film in the number of the cell's O other than a hydroxyl's with an initial-state shift of over +0.8 eV at charge +2", "methods_and_checks": ["Plane-wave PAW DFT in VASP 6.6.1, with the potentials In_d, Ga_d_GW, Zn, O and H, at 450 eV, in a periodic amorphous cell of about 72 metal atoms, made self-consistent at the one k-point (¼, ¼, ¼). Each run begins with a rough one in PBEsol, which in a charged cell gives a BRMIX warning, as it starts from neutral atoms. Every run is a single point at a structure that r²SCAN relaxed in our DFT code, in a cell that a learned potential had quenched. A defect's structure is a minimum from a search about one site. It needn't be the lowest there, nor its charge the stable one. The cell has one defect for about 100 O, and a uniform background cancels any charge. Its O are matched to the perfect film's by the least movement, which also names any vacant site, and a distance from the defect is from the nearest of that site and its H. r²SCAN and LAK are meta-GGAs, and HSE06 is a screened hybrid. A shift is a core electron's binding energy, as XPS sees it, less its element's mean in the perfect cell. An initial-state shift has no hole, and is that of the depth of r²SCAN's 1s level, for the metals too. A shift with the hole comes from the cost in total energy of taking an electron from one atom's O 1s, In 3d, Ga 2p or Zn 2p shell and out of the cell, while the valence electrons relax, without spin, and the atoms and the other core electrons are held. That cost less the 1s level's depth is set against its mean over eight O, or two atoms of that metal, drawn at random from the perfect cell, and the difference is added to the initial-state shift. A defect's cell is aligned with the perfect one on the levels of the half of the atoms that lie furthest from the defect. The atoms described are any hydroxyl's O, the nearest metal to any H on metal and, where electrons are trapped, the nearby metal or pair of metals whose spheres gain most s electrons in r²SCAN. Beside an H, those must also match the metals that hold the electrons in our DFT code. If that leaves no O or no metal, the most changed one is added, which is that within 4 Å whose 1s level the defect moves most, up or down. In, Ga and Zn count as bonded to O within 2.65, 2.35 and 2.5 Å, and to H within 2.45, 2.2 and 2.25, and H to O within 1.3. An initial-state shift can have the wrong sign beside a defect: in our first 450 or so defects, r²SCAN's hole added 0.4 to 1.0 eV at a hydroxyl, and took 0.3 to 1.0 eV from a metal with trapped electrons, 0.2 ± 0.1 from a hydride's metal and 0.1 ± 0.2 from an O beside a vacancy. Beside a charged defect that was alone, with no free carriers, the shifts would be roughly 0.2 eV higher for each positive charge and lower for each negative one, which can be 100% of them, and that isn't added. The few drawn atoms leave the zero of the shifts with a hole unsure by about 0.04 eV, or 8% of a shift of 0.5 eV. In five defects' cells, a cutoff of 600 eV or four k-points moved r²SCAN's shifts by at most 0.01 eV, or 2% of their mean size. Between gases, such shifts were within about 5% of those of PySCF with all electrons, though each metal had only two or three gases. No larger cell was tried, and no second code has repeated a film. Against hydroxyls' measured O 1s shifts in eight crystalline hydroxides and oxyhydroxides, r²SCAN's were 14% (0.16 eV) off on average, mostly too small, which passes our bar of 25%. LAK's and HSE06's were 12% off. In amorphous InGaZnO₄, ZnGa₂O₄ and ZnAl₂O₄, seven separations of O 1s from a metal's line, less the same in that metal's own oxide, were 92% (0.23 eV) off in r²SCAN, which misses that bar, though the sources themselves scatter by 0.1 to 0.3 eV. The shifts of metal–metal bonds in GaSe and InSe had the right sign and were 33% too small, but are too few for a test. No shift at a vacancy or a hydride was checked."], "members": [{"member": "cell 1, site 118", "r²SCAN": 2.0}, {"member": "cell 2, site 133", "r²SCAN": 0.0}, {"member": "cell 3, site 167", "note": "Its form leaves a lasting rearrangement of the film.", "r²SCAN": -3.0}, {"member": "cell 4, site 79", "r²SCAN": 3.0}, {"member": "cell 5, site 122", "note": "Its form leaves a lasting rearrangement of the film.", "r²SCAN": 0.0}, {"member": "cell 6, site 118", "r²SCAN": 0.0}, {"member": "cell 7, site 73", "r²SCAN": 1.0}, {"member": "cell 8, site 125", "r²SCAN": 2.0}]}, {"quantity": "the Ga 2p shift of the nearest metal to an H on metal at charge 0, with the hole, in eV", "methods_and_checks": ["Plane-wave PAW DFT in VASP 6.6.1, with the potentials In_d, Ga_d_GW, Zn, O and H, at 450 eV, in a periodic amorphous cell of about 72 metal atoms, made self-consistent at the one k-point (¼, ¼, ¼). Each run begins with a rough one in PBEsol, which in a charged cell gives a BRMIX warning, as it starts from neutral atoms. Every run is a single point at a structure that r²SCAN relaxed in our DFT code, in a cell that a learned potential had quenched. A defect's structure is a minimum from a search about one site. It needn't be the lowest there, nor its charge the stable one. The cell has one defect for about 100 O, and a uniform background cancels any charge. Its O are matched to the perfect film's by the least movement, which also names any vacant site, and a distance from the defect is from the nearest of that site and its H. r²SCAN and LAK are meta-GGAs, and HSE06 is a screened hybrid. A shift is a core electron's binding energy, as XPS sees it, less its element's mean in the perfect cell. An initial-state shift has no hole, and is that of the depth of r²SCAN's 1s level, for the metals too. A shift with the hole comes from the cost in total energy of taking an electron from one atom's O 1s, In 3d, Ga 2p or Zn 2p shell and out of the cell, while the valence electrons relax, without spin, and the atoms and the other core electrons are held. That cost less the 1s level's depth is set against its mean over eight O, or two atoms of that metal, drawn at random from the perfect cell, and the difference is added to the initial-state shift. A defect's cell is aligned with the perfect one on the levels of the half of the atoms that lie furthest from the defect. The atoms described are any hydroxyl's O, the nearest metal to any H on metal and, where electrons are trapped, the nearby metal or pair of metals whose spheres gain most s electrons in r²SCAN. Beside an H, those must also match the metals that hold the electrons in our DFT code. If that leaves no O or no metal, the most changed one is added, which is that within 4 Å whose 1s level the defect moves most, up or down. In, Ga and Zn count as bonded to O within 2.65, 2.35 and 2.5 Å, and to H within 2.45, 2.2 and 2.25, and H to O within 1.3. An initial-state shift can have the wrong sign beside a defect: in our first 450 or so defects, r²SCAN's hole added 0.4 to 1.0 eV at a hydroxyl, and took 0.3 to 1.0 eV from a metal with trapped electrons, 0.2 ± 0.1 from a hydride's metal and 0.1 ± 0.2 from an O beside a vacancy. Beside a charged defect that was alone, with no free carriers, the shifts would be roughly 0.2 eV higher for each positive charge and lower for each negative one, which can be 100% of them, and that isn't added. The few drawn atoms leave the zero of the shifts with a hole unsure by about 0.04 eV, or 8% of a shift of 0.5 eV. In five defects' cells, a cutoff of 600 eV or four k-points moved r²SCAN's shifts by at most 0.01 eV, or 2% of their mean size. Between gases, such shifts were within about 5% of those of PySCF with all electrons, though each metal had only two or three gases. No larger cell was tried, and no second code has repeated a film. Against hydroxyls' measured O 1s shifts in eight crystalline hydroxides and oxyhydroxides, r²SCAN's were 14% (0.16 eV) off on average, mostly too small, which passes our bar of 25%. LAK's and HSE06's were 12% off. In amorphous InGaZnO₄, ZnGa₂O₄ and ZnAl₂O₄, seven separations of O 1s from a metal's line, less the same in that metal's own oxide, were 92% (0.23 eV) off in r²SCAN, which misses that bar, though the sources themselves scatter by 0.1 to 0.3 eV. The shifts of metal–metal bonds in GaSe and InSe had the right sign and were 33% too small, but are too few for a test. No shift at a vacancy or a hydride was checked."], "members": [{"member": "cell 1, site 118, Ga 39 (3 O and 1 H)", "r²SCAN": 0.08, "LAK": 0.13, "HSE06": 0.06}, {"member": "cell 2, site 133, Ga 46 (3 O and 1 H)", "note": "Its form leaves a lasting rearrangement of the film.", "r²SCAN": -0.02, "LAK": -0.03, "HSE06": -0.03}, {"member": "cell 4, site 79, Ga 26 (3 O and 2 H)", "r²SCAN": 0.33, "LAK": 0.33, "HSE06": 0.39}, {"member": "cell 5, site 122, Ga 31 (3 O and 1 H)", "note": "Its form leaves a lasting rearrangement of the film.", "r²SCAN": 0.08, "LAK": 0.03, "HSE06": 0.09}, {"member": "cell 5, site 122, Ga 33 (3 O and 1 H)", "note": "Its form leaves a lasting rearrangement of the film.", "r²SCAN": 0.05, "LAK": 0.03, "HSE06": 0.05}, {"member": "cell 6, site 118, Ga 27 (3 O and 1 H)", "note": "Its form leaves a lasting rearrangement of the film.", "r²SCAN": -0.1, "LAK": -0.13, "HSE06": -0.13}, {"member": "cell 7, site 73, Ga 34 (4 O and 1 H)", "r²SCAN": 0.24, "LAK": 0.27, "HSE06": 0.24}, {"member": "cell 7, site 73, Ga 39 (4 O and 1 H)", "r²SCAN": 0.17, "LAK": 0.19, "HSE06": 0.17}], "agreement": {"margin": 0.05, "all methods": {"on_each_member's_sign": {"agree": 5, "disagree": 0, "too_close_to_tell": 3}, "on_each_pair's_order": {"agree": 25, "disagree": 0, "too_close_to_tell": 3}}, "LAK against r²SCAN": {"on_each_member's_sign": {"agree": 5, "disagree": 0, "too_close_to_tell": 3}, "on_each_pair's_order": {"agree": 25, "disagree": 0, "too_close_to_tell": 3}, "mean_difference": -0.00125, "mean_absolute_difference_as_percent_of_the_mean_size": 19.6, "mean_absolute_difference_in_changes_between_members_as_percent_of_their_mean_size": 24.2}, "HSE06 against r²SCAN": {"on_each_member's_sign": {"agree": 6, "disagree": 0, "too_close_to_tell": 2}, "on_each_pair's_order": {"agree": 25, "disagree": 0, "too_close_to_tell": 3}, "mean_difference": 0.00125, "mean_absolute_difference_as_percent_of_the_mean_size": 12.1, "mean_absolute_difference_in_changes_between_members_as_percent_of_their_mean_size": 17.3}}}, {"quantity": "the Ga 2p shift of the nearest metal to an H on metal at charge +2, with the hole, in eV", "methods_and_checks": ["Plane-wave PAW DFT in VASP 6.6.1, with the potentials In_d, Ga_d_GW, Zn, O and H, at 450 eV, in a periodic amorphous cell of about 72 metal atoms, made self-consistent at the one k-point (¼, ¼, ¼). Each run begins with a rough one in PBEsol, which in a charged cell gives a BRMIX warning, as it starts from neutral atoms. Every run is a single point at a structure that r²SCAN relaxed in our DFT code, in a cell that a learned potential had quenched. A defect's structure is a minimum from a search about one site. It needn't be the lowest there, nor its charge the stable one. The cell has one defect for about 100 O, and a uniform background cancels any charge. Its O are matched to the perfect film's by the least movement, which also names any vacant site, and a distance from the defect is from the nearest of that site and its H. r²SCAN and LAK are meta-GGAs, and HSE06 is a screened hybrid. A shift is a core electron's binding energy, as XPS sees it, less its element's mean in the perfect cell. An initial-state shift has no hole, and is that of the depth of r²SCAN's 1s level, for the metals too. A shift with the hole comes from the cost in total energy of taking an electron from one atom's O 1s, In 3d, Ga 2p or Zn 2p shell and out of the cell, while the valence electrons relax, without spin, and the atoms and the other core electrons are held. That cost less the 1s level's depth is set against its mean over eight O, or two atoms of that metal, drawn at random from the perfect cell, and the difference is added to the initial-state shift. A defect's cell is aligned with the perfect one on the levels of the half of the atoms that lie furthest from the defect. The atoms described are any hydroxyl's O, the nearest metal to any H on metal and, where electrons are trapped, the nearby metal or pair of metals whose spheres gain most s electrons in r²SCAN. Beside an H, those must also match the metals that hold the electrons in our DFT code. If that leaves no O or no metal, the most changed one is added, which is that within 4 Å whose 1s level the defect moves most, up or down. In, Ga and Zn count as bonded to O within 2.65, 2.35 and 2.5 Å, and to H within 2.45, 2.2 and 2.25, and H to O within 1.3. An initial-state shift can have the wrong sign beside a defect: in our first 450 or so defects, r²SCAN's hole added 0.4 to 1.0 eV at a hydroxyl, and took 0.3 to 1.0 eV from a metal with trapped electrons, 0.2 ± 0.1 from a hydride's metal and 0.1 ± 0.2 from an O beside a vacancy. Beside a charged defect that was alone, with no free carriers, the shifts would be roughly 0.2 eV higher for each positive charge and lower for each negative one, which can be 100% of them, and that isn't added. The few drawn atoms leave the zero of the shifts with a hole unsure by about 0.04 eV, or 8% of a shift of 0.5 eV. In five defects' cells, a cutoff of 600 eV or four k-points moved r²SCAN's shifts by at most 0.01 eV, or 2% of their mean size. Between gases, such shifts were within about 5% of those of PySCF with all electrons, though each metal had only two or three gases. No larger cell was tried, and no second code has repeated a film. Against hydroxyls' measured O 1s shifts in eight crystalline hydroxides and oxyhydroxides, r²SCAN's were 14% (0.16 eV) off on average, mostly too small, which passes our bar of 25%. LAK's and HSE06's were 12% off. In amorphous InGaZnO₄, ZnGa₂O₄ and ZnAl₂O₄, seven separations of O 1s from a metal's line, less the same in that metal's own oxide, were 92% (0.23 eV) off in r²SCAN, which misses that bar, though the sources themselves scatter by 0.1 to 0.3 eV. The shifts of metal–metal bonds in GaSe and InSe had the right sign and were 33% too small, but are too few for a test. No shift at a vacancy or a hydride was checked."], "members": [{"member": "cell 1, site 118, Ga 39 (4 O and 1 H)", "r²SCAN": 0.58, "LAK": 0.67, "HSE06": 0.58}, {"member": "cell 4, site 79, Ga 26 (3 O and 1 H)", "r²SCAN": 0.58, "LAK": 0.57, "HSE06": 0.63}, {"member": "cell 5, site 122, Ga 31 (3 O and 1 H)", "note": "Its form leaves a lasting rearrangement of the film.", "r²SCAN": 0.31, "LAK": 0.26, "HSE06": 0.34}, {"member": "cell 6, site 118, Ga 27 (3 O and 1 H)", "r²SCAN": 0.21, "LAK": 0.18, "HSE06": 0.19}, {"member": "cell 7, site 73, Ga 34 (4 O and 1 H)", "r²SCAN": 0.38, "LAK": 0.4, "HSE06": 0.37}], "agreement": {"margin": 0.05, "all methods": {"on_each_member's_sign": {"agree": 5, "disagree": 0}, "on_each_pair's_order": {"agree": 8, "disagree": 0, "too_close_to_tell": 2}}, "LAK against r²SCAN": {"on_each_member's_sign": {"agree": 5, "disagree": 0}, "on_each_pair's_order": {"agree": 9, "disagree": 0, "too_close_to_tell": 1}, "mean_difference": 0.004, "mean_absolute_difference_as_percent_of_the_mean_size": 9.7, "mean_absolute_difference_in_changes_between_members_as_percent_of_their_mean_size": 32.7}, "HSE06 against r²SCAN": {"on_each_member's_sign": {"agree": 5, "disagree": 0}, "on_each_pair's_order": {"agree": 8, "disagree": 0, "too_close_to_tell": 2}, "mean_difference": 0.01, "mean_absolute_difference_as_percent_of_the_mean_size": 5.3, "mean_absolute_difference_in_changes_between_members_as_percent_of_their_mean_size": 17.8}}}, {"quantity": "the In 3d shift of the nearest metal to an H on metal at charge 0, with the hole, in eV", "methods_and_checks": ["Plane-wave PAW DFT in VASP 6.6.1, with the potentials In_d, Ga_d_GW, Zn, O and H, at 450 eV, in a periodic amorphous cell of about 72 metal atoms, made self-consistent at the one k-point (¼, ¼, ¼). Each run begins with a rough one in PBEsol, which in a charged cell gives a BRMIX warning, as it starts from neutral atoms. Every run is a single point at a structure that r²SCAN relaxed in our DFT code, in a cell that a learned potential had quenched. A defect's structure is a minimum from a search about one site. It needn't be the lowest there, nor its charge the stable one. The cell has one defect for about 100 O, and a uniform background cancels any charge. Its O are matched to the perfect film's by the least movement, which also names any vacant site, and a distance from the defect is from the nearest of that site and its H. r²SCAN and LAK are meta-GGAs, and HSE06 is a screened hybrid. A shift is a core electron's binding energy, as XPS sees it, less its element's mean in the perfect cell. An initial-state shift has no hole, and is that of the depth of r²SCAN's 1s level, for the metals too. A shift with the hole comes from the cost in total energy of taking an electron from one atom's O 1s, In 3d, Ga 2p or Zn 2p shell and out of the cell, while the valence electrons relax, without spin, and the atoms and the other core electrons are held. That cost less the 1s level's depth is set against its mean over eight O, or two atoms of that metal, drawn at random from the perfect cell, and the difference is added to the initial-state shift. A defect's cell is aligned with the perfect one on the levels of the half of the atoms that lie furthest from the defect. The atoms described are any hydroxyl's O, the nearest metal to any H on metal and, where electrons are trapped, the nearby metal or pair of metals whose spheres gain most s electrons in r²SCAN. Beside an H, those must also match the metals that hold the electrons in our DFT code. If that leaves no O or no metal, the most changed one is added, which is that within 4 Å whose 1s level the defect moves most, up or down. In, Ga and Zn count as bonded to O within 2.65, 2.35 and 2.5 Å, and to H within 2.45, 2.2 and 2.25, and H to O within 1.3. An initial-state shift can have the wrong sign beside a defect: in our first 450 or so defects, r²SCAN's hole added 0.4 to 1.0 eV at a hydroxyl, and took 0.3 to 1.0 eV from a metal with trapped electrons, 0.2 ± 0.1 from a hydride's metal and 0.1 ± 0.2 from an O beside a vacancy. Beside a charged defect that was alone, with no free carriers, the shifts would be roughly 0.2 eV higher for each positive charge and lower for each negative one, which can be 100% of them, and that isn't added. The few drawn atoms leave the zero of the shifts with a hole unsure by about 0.04 eV, or 8% of a shift of 0.5 eV. In five defects' cells, a cutoff of 600 eV or four k-points moved r²SCAN's shifts by at most 0.01 eV, or 2% of their mean size. Between gases, such shifts were within about 5% of those of PySCF with all electrons, though each metal had only two or three gases. No larger cell was tried, and no second code has repeated a film. Against hydroxyls' measured O 1s shifts in eight crystalline hydroxides and oxyhydroxides, r²SCAN's were 14% (0.16 eV) off on average, mostly too small, which passes our bar of 25%. LAK's and HSE06's were 12% off. In amorphous InGaZnO₄, ZnGa₂O₄ and ZnAl₂O₄, seven separations of O 1s from a metal's line, less the same in that metal's own oxide, were 92% (0.23 eV) off in r²SCAN, which misses that bar, though the sources themselves scatter by 0.1 to 0.3 eV. The shifts of metal–metal bonds in GaSe and InSe had the right sign and were 33% too small, but are too few for a test. No shift at a vacancy or a hydride was checked."], "members": [{"member": "cell 1, site 118, In 23 (5 O and 1 H)", "r²SCAN": -0.48, "LAK": -0.5, "HSE06": -0.54}, {"member": "cell 2, site 133, In 1 (5 O and 1 H)", "note": "Its form leaves a lasting rearrangement of the film.", "r²SCAN": -0.14, "LAK": -0.11, "HSE06": -0.2}, {"member": "cell 6, site 118, In 19 (5 O and 1 H)", "note": "Its form leaves a lasting rearrangement of the film.", "r²SCAN": 0.04, "LAK": 0.05, "HSE06": 0.03}], "agreement": {"margin": 0.05, "all methods": {"on_each_member's_sign": {"agree": 2, "disagree": 0, "too_close_to_tell": 1}, "on_each_pair's_order": {"agree": 3, "disagree": 0}}, "LAK against r²SCAN": {"on_each_member's_sign": {"agree": 2, "disagree": 0, "too_close_to_tell": 1}, "on_each_pair's_order": {"agree": 3, "disagree": 0}, "mean_difference": 0.00667, "mean_absolute_difference_as_percent_of_the_mean_size": 9.1, "mean_absolute_difference_in_changes_between_members_as_percent_of_their_mean_size": 9.6}, "HSE06 against r²SCAN": {"on_each_member's_sign": {"agree": 2, "disagree": 0, "too_close_to_tell": 1}, "on_each_pair's_order": {"agree": 3, "disagree": 0}, "mean_difference": -0.0433, "mean_absolute_difference_as_percent_of_the_mean_size": 19.7, "mean_absolute_difference_in_changes_between_members_as_percent_of_their_mean_size": 9.6}}}, {"quantity": "the O 1s shift of the most changed O within 4 Å at charge 0, with the hole, in eV", "methods_and_checks": ["Plane-wave PAW DFT in VASP 6.6.1, with the potentials In_d, Ga_d_GW, Zn, O and H, at 450 eV, in a periodic amorphous cell of about 72 metal atoms, made self-consistent at the one k-point (¼, ¼, ¼). Each run begins with a rough one in PBEsol, which in a charged cell gives a BRMIX warning, as it starts from neutral atoms. Every run is a single point at a structure that r²SCAN relaxed in our DFT code, in a cell that a learned potential had quenched. A defect's structure is a minimum from a search about one site. It needn't be the lowest there, nor its charge the stable one. The cell has one defect for about 100 O, and a uniform background cancels any charge. Its O are matched to the perfect film's by the least movement, which also names any vacant site, and a distance from the defect is from the nearest of that site and its H. r²SCAN and LAK are meta-GGAs, and HSE06 is a screened hybrid. A shift is a core electron's binding energy, as XPS sees it, less its element's mean in the perfect cell. An initial-state shift has no hole, and is that of the depth of r²SCAN's 1s level, for the metals too. A shift with the hole comes from the cost in total energy of taking an electron from one atom's O 1s, In 3d, Ga 2p or Zn 2p shell and out of the cell, while the valence electrons relax, without spin, and the atoms and the other core electrons are held. That cost less the 1s level's depth is set against its mean over eight O, or two atoms of that metal, drawn at random from the perfect cell, and the difference is added to the initial-state shift. A defect's cell is aligned with the perfect one on the levels of the half of the atoms that lie furthest from the defect. The atoms described are any hydroxyl's O, the nearest metal to any H on metal and, where electrons are trapped, the nearby metal or pair of metals whose spheres gain most s electrons in r²SCAN. Beside an H, those must also match the metals that hold the electrons in our DFT code. If that leaves no O or no metal, the most changed one is added, which is that within 4 Å whose 1s level the defect moves most, up or down. In, Ga and Zn count as bonded to O within 2.65, 2.35 and 2.5 Å, and to H within 2.45, 2.2 and 2.25, and H to O within 1.3. An initial-state shift can have the wrong sign beside a defect: in our first 450 or so defects, r²SCAN's hole added 0.4 to 1.0 eV at a hydroxyl, and took 0.3 to 1.0 eV from a metal with trapped electrons, 0.2 ± 0.1 from a hydride's metal and 0.1 ± 0.2 from an O beside a vacancy. Beside a charged defect that was alone, with no free carriers, the shifts would be roughly 0.2 eV higher for each positive charge and lower for each negative one, which can be 100% of them, and that isn't added. The few drawn atoms leave the zero of the shifts with a hole unsure by about 0.04 eV, or 8% of a shift of 0.5 eV. In five defects' cells, a cutoff of 600 eV or four k-points moved r²SCAN's shifts by at most 0.01 eV, or 2% of their mean size. Between gases, such shifts were within about 5% of those of PySCF with all electrons, though each metal had only two or three gases. No larger cell was tried, and no second code has repeated a film. Against hydroxyls' measured O 1s shifts in eight crystalline hydroxides and oxyhydroxides, r²SCAN's were 14% (0.16 eV) off on average, mostly too small, which passes our bar of 25%. LAK's and HSE06's were 12% off. In amorphous InGaZnO₄, ZnGa₂O₄ and ZnAl₂O₄, seven separations of O 1s from a metal's line, less the same in that metal's own oxide, were 92% (0.23 eV) off in r²SCAN, which misses that bar, though the sources themselves scatter by 0.1 to 0.3 eV. The shifts of metal–metal bonds in GaSe and InSe had the right sign and were 33% too small, but are too few for a test. No shift at a vacancy or a hydride was checked."], "members": [{"member": "cell 1, site 118, O 129 (In2Ga)", "r²SCAN": 0.47, "LAK": 0.49, "HSE06": 0.5}, {"member": "cell 2, site 133, O 73 (InGaZn2)", "note": "Its form leaves a lasting rearrangement of the film.", "r²SCAN": 0.24, "LAK": 0.23, "HSE06": 0.24}, {"member": "cell 3, site 167, O 139 (In2Ga)", "note": "Its form leaves a lasting rearrangement of the film.", "r²SCAN": -0.76, "LAK": -0.79, "HSE06": -0.78}, {"member": "cell 4, site 79, O 139 (In2Zn2)", "r²SCAN": -0.18, "LAK": -0.19, "HSE06": -0.19}, {"member": "cell 5, site 122, O 150 (InGa2)", "note": "Its form leaves a lasting rearrangement of the film.", "r²SCAN": 0.06, "LAK": 0.06, "HSE06": 0.06}, {"member": "cell 6, site 118, O 112 (InGaZn2)", "note": "Its form leaves a lasting rearrangement of the film.", "r²SCAN": 0.42, "LAK": 0.43, "HSE06": 0.42}, {"member": "cell 7, site 73, O 99 (Ga3)", "r²SCAN": 0.61, "LAK": 0.64, "HSE06": 0.65}, {"member": "cell 8, site 125, O 100 (InZn3)", "r²SCAN": 0.56, "LAK": 0.55, "HSE06": 0.55}], "agreement": {"margin": 0.05, "all methods": {"on_each_member's_sign": {"agree": 8, "disagree": 0}, "on_each_pair's_order": {"agree": 25, "disagree": 0, "too_close_to_tell": 3}}, "LAK against r²SCAN": {"on_each_member's_sign": {"agree": 8, "disagree": 0}, "on_each_pair's_order": {"agree": 26, "disagree": 0, "too_close_to_tell": 2}, "mean_difference": 0.0, "mean_absolute_difference_as_percent_of_the_mean_size": 3.6, "mean_absolute_difference_in_changes_between_members_as_percent_of_their_mean_size": 4.4}, "HSE06 against r²SCAN": {"on_each_member's_sign": {"agree": 8, "disagree": 0}, "on_each_pair's_order": {"agree": 25, "disagree": 0, "too_close_to_tell": 3}, "mean_difference": 0.00375, "mean_absolute_difference_as_percent_of_the_mean_size": 3.3, "mean_absolute_difference_in_changes_between_members_as_percent_of_their_mean_size": 4.4}}}, {"quantity": "the O 1s shift of a hydroxyl's O at charge +2, with the hole, in eV", "methods_and_checks": ["Plane-wave PAW DFT in VASP 6.6.1, with the potentials In_d, Ga_d_GW, Zn, O and H, at 450 eV, in a periodic amorphous cell of about 72 metal atoms, made self-consistent at the one k-point (¼, ¼, ¼). Each run begins with a rough one in PBEsol, which in a charged cell gives a BRMIX warning, as it starts from neutral atoms. Every run is a single point at a structure that r²SCAN relaxed in our DFT code, in a cell that a learned potential had quenched. A defect's structure is a minimum from a search about one site. It needn't be the lowest there, nor its charge the stable one. The cell has one defect for about 100 O, and a uniform background cancels any charge. Its O are matched to the perfect film's by the least movement, which also names any vacant site, and a distance from the defect is from the nearest of that site and its H. r²SCAN and LAK are meta-GGAs, and HSE06 is a screened hybrid. A shift is a core electron's binding energy, as XPS sees it, less its element's mean in the perfect cell. An initial-state shift has no hole, and is that of the depth of r²SCAN's 1s level, for the metals too. A shift with the hole comes from the cost in total energy of taking an electron from one atom's O 1s, In 3d, Ga 2p or Zn 2p shell and out of the cell, while the valence electrons relax, without spin, and the atoms and the other core electrons are held. That cost less the 1s level's depth is set against its mean over eight O, or two atoms of that metal, drawn at random from the perfect cell, and the difference is added to the initial-state shift. A defect's cell is aligned with the perfect one on the levels of the half of the atoms that lie furthest from the defect. The atoms described are any hydroxyl's O, the nearest metal to any H on metal and, where electrons are trapped, the nearby metal or pair of metals whose spheres gain most s electrons in r²SCAN. Beside an H, those must also match the metals that hold the electrons in our DFT code. If that leaves no O or no metal, the most changed one is added, which is that within 4 Å whose 1s level the defect moves most, up or down. In, Ga and Zn count as bonded to O within 2.65, 2.35 and 2.5 Å, and to H within 2.45, 2.2 and 2.25, and H to O within 1.3. An initial-state shift can have the wrong sign beside a defect: in our first 450 or so defects, r²SCAN's hole added 0.4 to 1.0 eV at a hydroxyl, and took 0.3 to 1.0 eV from a metal with trapped electrons, 0.2 ± 0.1 from a hydride's metal and 0.1 ± 0.2 from an O beside a vacancy. Beside a charged defect that was alone, with no free carriers, the shifts would be roughly 0.2 eV higher for each positive charge and lower for each negative one, which can be 100% of them, and that isn't added. The few drawn atoms leave the zero of the shifts with a hole unsure by about 0.04 eV, or 8% of a shift of 0.5 eV. In five defects' cells, a cutoff of 600 eV or four k-points moved r²SCAN's shifts by at most 0.01 eV, or 2% of their mean size. Between gases, such shifts were within about 5% of those of PySCF with all electrons, though each metal had only two or three gases. No larger cell was tried, and no second code has repeated a film. Against hydroxyls' measured O 1s shifts in eight crystalline hydroxides and oxyhydroxides, r²SCAN's were 14% (0.16 eV) off on average, mostly too small, which passes our bar of 25%. LAK's and HSE06's were 12% off. In amorphous InGaZnO₄, ZnGa₂O₄ and ZnAl₂O₄, seven separations of O 1s from a metal's line, less the same in that metal's own oxide, were 92% (0.23 eV) off in r²SCAN, which misses that bar, though the sources themselves scatter by 0.1 to 0.3 eV. The shifts of metal–metal bonds in GaSe and InSe had the right sign and were 33% too small, but are too few for a test. No shift at a vacancy or a hydride was checked."], "members": [{"member": "cell 1, site 118, O 131 (InGaZn)", "r²SCAN": 1.69, "LAK": 1.82, "HSE06": 1.68}, {"member": "cell 2, site 133, O 98 (In2Zn)", "r²SCAN": 0.81, "LAK": 0.93, "HSE06": 0.8}, {"member": "cell 3, site 167, O 139 (In2Ga)", "note": "Its form leaves a lasting rearrangement of the film.", "r²SCAN": 1.52, "LAK": 1.62, "HSE06": 1.53}, {"member": "cell 4, site 79, O 98 (GaZn)", "r²SCAN": 2.0, "LAK": 2.15, "HSE06": 2.04}, {"member": "cell 5, site 122, O 129 (Zn3)", "note": "Its form leaves a lasting rearrangement of the film.", "r²SCAN": 2.05, "LAK": 2.14, "HSE06": 2.07}, {"member": "cell 6, site 118, O 163 (InZn)", "r²SCAN": 1.22, "LAK": 1.35, "HSE06": 1.23}, {"member": "cell 7, site 73, O 164 (In2Zn)", "r²SCAN": 1.45, "LAK": 1.6, "HSE06": 1.5}, {"member": "cell 8, site 125, O 101 (In2)", "r²SCAN": 1.52, "LAK": 1.62, "HSE06": 1.56}], "agreement": {"margin": 0.05, "all methods": {"on_each_member's_sign": {"agree": 8, "disagree": 0}, "on_each_pair's_order": {"agree": 24, "disagree": 0, "too_close_to_tell": 4}}, "LAK against r²SCAN": {"on_each_member's_sign": {"agree": 8, "disagree": 0}, "on_each_pair's_order": {"agree": 24, "disagree": 0, "too_close_to_tell": 4}, "mean_difference": 0.121, "mean_absolute_difference_as_percent_of_the_mean_size": 7.9, "mean_absolute_difference_in_changes_between_members_as_percent_of_their_mean_size": 5.8}, "HSE06 against r²SCAN": {"on_each_member's_sign": {"agree": 8, "disagree": 0}, "on_each_pair's_order": {"agree": 25, "disagree": 0, "too_close_to_tell": 3}, "mean_difference": 0.0188, "mean_absolute_difference_as_percent_of_the_mean_size": 1.5, "mean_absolute_difference_in_changes_between_members_as_percent_of_their_mean_size": 5.8}}}, {"quantity": "the Zn 2p shift of the nearest metal to an H on metal at charge +2, with the hole, in eV", "methods_and_checks": ["Plane-wave PAW DFT in VASP 6.6.1, with the potentials In_d, Ga_d_GW, Zn, O and H, at 450 eV, in a periodic amorphous cell of about 72 metal atoms, made self-consistent at the one k-point (¼, ¼, ¼). Each run begins with a rough one in PBEsol, which in a charged cell gives a BRMIX warning, as it starts from neutral atoms. Every run is a single point at a structure that r²SCAN relaxed in our DFT code, in a cell that a learned potential had quenched. A defect's structure is a minimum from a search about one site. It needn't be the lowest there, nor its charge the stable one. The cell has one defect for about 100 O, and a uniform background cancels any charge. Its O are matched to the perfect film's by the least movement, which also names any vacant site, and a distance from the defect is from the nearest of that site and its H. r²SCAN and LAK are meta-GGAs, and HSE06 is a screened hybrid. A shift is a core electron's binding energy, as XPS sees it, less its element's mean in the perfect cell. An initial-state shift has no hole, and is that of the depth of r²SCAN's 1s level, for the metals too. A shift with the hole comes from the cost in total energy of taking an electron from one atom's O 1s, In 3d, Ga 2p or Zn 2p shell and out of the cell, while the valence electrons relax, without spin, and the atoms and the other core electrons are held. That cost less the 1s level's depth is set against its mean over eight O, or two atoms of that metal, drawn at random from the perfect cell, and the difference is added to the initial-state shift. A defect's cell is aligned with the perfect one on the levels of the half of the atoms that lie furthest from the defect. The atoms described are any hydroxyl's O, the nearest metal to any H on metal and, where electrons are trapped, the nearby metal or pair of metals whose spheres gain most s electrons in r²SCAN. Beside an H, those must also match the metals that hold the electrons in our DFT code. If that leaves no O or no metal, the most changed one is added, which is that within 4 Å whose 1s level the defect moves most, up or down. In, Ga and Zn count as bonded to O within 2.65, 2.35 and 2.5 Å, and to H within 2.45, 2.2 and 2.25, and H to O within 1.3. An initial-state shift can have the wrong sign beside a defect: in our first 450 or so defects, r²SCAN's hole added 0.4 to 1.0 eV at a hydroxyl, and took 0.3 to 1.0 eV from a metal with trapped electrons, 0.2 ± 0.1 from a hydride's metal and 0.1 ± 0.2 from an O beside a vacancy. Beside a charged defect that was alone, with no free carriers, the shifts would be roughly 0.2 eV higher for each positive charge and lower for each negative one, which can be 100% of them, and that isn't added. The few drawn atoms leave the zero of the shifts with a hole unsure by about 0.04 eV, or 8% of a shift of 0.5 eV. In five defects' cells, a cutoff of 600 eV or four k-points moved r²SCAN's shifts by at most 0.01 eV, or 2% of their mean size. Between gases, such shifts were within about 5% of those of PySCF with all electrons, though each metal had only two or three gases. No larger cell was tried, and no second code has repeated a film. Against hydroxyls' measured O 1s shifts in eight crystalline hydroxides and oxyhydroxides, r²SCAN's were 14% (0.16 eV) off on average, mostly too small, which passes our bar of 25%. LAK's and HSE06's were 12% off. In amorphous InGaZnO₄, ZnGa₂O₄ and ZnAl₂O₄, seven separations of O 1s from a metal's line, less the same in that metal's own oxide, were 92% (0.23 eV) off in r²SCAN, which misses that bar, though the sources themselves scatter by 0.1 to 0.3 eV. The shifts of metal–metal bonds in GaSe and InSe had the right sign and were 33% too small, but are too few for a test. No shift at a vacancy or a hydride was checked."], "members": [{"member": "cell 2, site 133, Zn 51 (3 O and 1 H)", "r²SCAN": 0.31, "LAK": 0.33, "HSE06": 0.31}, {"member": "cell 3, site 167, Zn 65 (3 O and 1 H)", "note": "Its form leaves a lasting rearrangement of the film.", "r²SCAN": 0.32, "LAK": 0.3, "HSE06": 0.3}, {"member": "cell 8, site 125, Zn 68 (3 O and 1 H)", "r²SCAN": 0.82, "LAK": 0.82, "HSE06": 0.85}], "agreement": {"margin": 0.05, "all methods": {"on_each_member's_sign": {"agree": 3, "disagree": 0}, "on_each_pair's_order": {"agree": 2, "disagree": 0, "too_close_to_tell": 1}}, "LAK against r²SCAN": {"on_each_member's_sign": {"agree": 3, "disagree": 0}, "on_each_pair's_order": {"agree": 2, "disagree": 0, "too_close_to_tell": 1}, "mean_difference": 0.0, "mean_absolute_difference_as_percent_of_the_mean_size": 2.8, "mean_absolute_difference_in_changes_between_members_as_percent_of_their_mean_size": 7.8}, "HSE06 against r²SCAN": {"on_each_member's_sign": {"agree": 3, "disagree": 0}, "on_each_pair's_order": {"agree": 2, "disagree": 0, "too_close_to_tell": 1}, "mean_difference": 0.00333, "mean_absolute_difference_as_percent_of_the_mean_size": 3.4, "mean_absolute_difference_in_changes_between_members_as_percent_of_their_mean_size": 9.8}}}, {"quantity": "the Zn 2p shift of the nearest metal to an H on metal at charge 0, with the hole, in eV", "methods_and_checks": ["Plane-wave PAW DFT in VASP 6.6.1, with the potentials In_d, Ga_d_GW, Zn, O and H, at 450 eV, in a periodic amorphous cell of about 72 metal atoms, made self-consistent at the one k-point (¼, ¼, ¼). Each run begins with a rough one in PBEsol, which in a charged cell gives a BRMIX warning, as it starts from neutral atoms. Every run is a single point at a structure that r²SCAN relaxed in our DFT code, in a cell that a learned potential had quenched. A defect's structure is a minimum from a search about one site. It needn't be the lowest there, nor its charge the stable one. The cell has one defect for about 100 O, and a uniform background cancels any charge. Its O are matched to the perfect film's by the least movement, which also names any vacant site, and a distance from the defect is from the nearest of that site and its H. r²SCAN and LAK are meta-GGAs, and HSE06 is a screened hybrid. A shift is a core electron's binding energy, as XPS sees it, less its element's mean in the perfect cell. An initial-state shift has no hole, and is that of the depth of r²SCAN's 1s level, for the metals too. A shift with the hole comes from the cost in total energy of taking an electron from one atom's O 1s, In 3d, Ga 2p or Zn 2p shell and out of the cell, while the valence electrons relax, without spin, and the atoms and the other core electrons are held. That cost less the 1s level's depth is set against its mean over eight O, or two atoms of that metal, drawn at random from the perfect cell, and the difference is added to the initial-state shift. A defect's cell is aligned with the perfect one on the levels of the half of the atoms that lie furthest from the defect. The atoms described are any hydroxyl's O, the nearest metal to any H on metal and, where electrons are trapped, the nearby metal or pair of metals whose spheres gain most s electrons in r²SCAN. Beside an H, those must also match the metals that hold the electrons in our DFT code. If that leaves no O or no metal, the most changed one is added, which is that within 4 Å whose 1s level the defect moves most, up or down. In, Ga and Zn count as bonded to O within 2.65, 2.35 and 2.5 Å, and to H within 2.45, 2.2 and 2.25, and H to O within 1.3. An initial-state shift can have the wrong sign beside a defect: in our first 450 or so defects, r²SCAN's hole added 0.4 to 1.0 eV at a hydroxyl, and took 0.3 to 1.0 eV from a metal with trapped electrons, 0.2 ± 0.1 from a hydride's metal and 0.1 ± 0.2 from an O beside a vacancy. Beside a charged defect that was alone, with no free carriers, the shifts would be roughly 0.2 eV higher for each positive charge and lower for each negative one, which can be 100% of them, and that isn't added. The few drawn atoms leave the zero of the shifts with a hole unsure by about 0.04 eV, or 8% of a shift of 0.5 eV. In five defects' cells, a cutoff of 600 eV or four k-points moved r²SCAN's shifts by at most 0.01 eV, or 2% of their mean size. Between gases, such shifts were within about 5% of those of PySCF with all electrons, though each metal had only two or three gases. No larger cell was tried, and no second code has repeated a film. Against hydroxyls' measured O 1s shifts in eight crystalline hydroxides and oxyhydroxides, r²SCAN's were 14% (0.16 eV) off on average, mostly too small, which passes our bar of 25%. LAK's and HSE06's were 12% off. In amorphous InGaZnO₄, ZnGa₂O₄ and ZnAl₂O₄, seven separations of O 1s from a metal's line, less the same in that metal's own oxide, were 92% (0.23 eV) off in r²SCAN, which misses that bar, though the sources themselves scatter by 0.1 to 0.3 eV. The shifts of metal–metal bonds in GaSe and InSe had the right sign and were 33% too small, but are too few for a test. No shift at a vacancy or a hydride was checked."], "members": [{"member": "cell 3, site 167, Zn 65 (3 O and 1 H)", "note": "Its form leaves a lasting rearrangement of the film.", "r²SCAN": 0.09, "LAK": 0.07, "HSE06": 0.04}, {"member": "cell 3, site 167, Zn 67 (4 O and 1 H)", "note": "Its form leaves a lasting rearrangement of the film.", "r²SCAN": 0.28, "LAK": 0.31, "HSE06": 0.27}, {"member": "cell 4, site 79, Zn 61 (3 O and 1 H)", "r²SCAN": 0.18, "LAK": 0.17, "HSE06": 0.16}, {"member": "cell 8, site 125, Zn 52 (3 O and 1 H)", "r²SCAN": 0.09, "LAK": 0.07, "HSE06": 0.09}, {"member": "cell 8, site 125, Zn 70 (3 O and 1 H)", "r²SCAN": 0.1, "LAK": 0.05, "HSE06": 0.1}], "agreement": {"margin": 0.05, "all methods": {"on_each_member's_sign": {"agree": 3, "disagree": 0, "too_close_to_tell": 2}, "on_each_pair's_order": {"agree": 7, "disagree": 0, "too_close_to_tell": 3}}, "LAK against r²SCAN": {"on_each_member's_sign": {"agree": 4, "disagree": 0, "too_close_to_tell": 1}, "on_each_pair's_order": {"agree": 7, "disagree": 0, "too_close_to_tell": 3}, "mean_difference": -0.014, "mean_absolute_difference_as_percent_of_the_mean_size": 17.6, "mean_absolute_difference_in_changes_between_members_as_percent_of_their_mean_size": 36.2}, "HSE06 against r²SCAN": {"on_each_member's_sign": {"agree": 4, "disagree": 0, "too_close_to_tell": 1}, "on_each_pair's_order": {"agree": 7, "disagree": 0, "too_close_to_tell": 3}, "mean_difference": -0.016, "mean_absolute_difference_as_percent_of_the_mean_size": 10.8, "mean_absolute_difference_in_changes_between_members_as_percent_of_their_mean_size": 25.5}}}]}